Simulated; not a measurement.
{"formula": "MnNi2InN", "space_group": "P4/mmm", "property": "optical response and colour of a metal", "method": {"name": "r²SCAN", "program": "dft", "known_error": "In our tests on 21 metals, its reflectance near 633 nm missed the measured one by 4 percentage points in the median, but by 19 to 28 in copper, TiN and AuAl₂, and in an earlier test by 38 in VN."}, "notes": ["The spectrum is that of independent particles, without local fields or spin–orbit coupling. The free electrons' damping isn't calculated, but taken as 0.1 eV. The transitions between bands are smeared by 0.1 eV, and their lifetimes, which would smooth peaks and dips, are left out.", "A reflectance is a flat surface's at normal incidence, and the colour is that of its mirror reflection in daylight. They and ε are means over polarisations. The film is free-standing and has that mean ε, and the sunlight is AM1.5G. The sphere is far smaller than the wavelength, and a value for a range is a mean over photon energy. The dip is the lowest clear local minimum from 390 to 750 nm, and its place is only rough.", "These are the figures of the magnetic order that is given, and can change much with that order. The plasma energy and colour can be far off if the moments are false.", "The lowest plasmon is taken as the first energy at which ε₁ rises through zero with an ε₂ under 2, or under 5 if that zero is sharp. The strongest peak of energy loss can lie far higher. Over 8 eV ε₁ often grazes zero, so the plasmon can be many eV wide, and another zero could have counted. Its energy hasn't been tested against measurement.", "The remaining notes are on the crystal's structure and ground state.", "r²SCAN can give a metal moments that are too large, or that the real one lacks, and can choose the wrong order."], "structure": {"cell": {"a": 3.946, "c": 3.841}, "sites": [["Mn", "1a", 0, 0, 0], ["Ni", "2e", 0, 0.5, 0.5], ["In", "1c", 0.5, 0.5, 0], ["N", "1b", 0, 0, 0.5]], "relaxed_in": "r²SCAN", "starting_structure": "a calculated one from the Alexandria database"}, "values": {"unscreened_plasma_energy_of_free_electrons_eV": 3.24, "polarisation_of_plasmon_and_onset": "none, as they are those of the mean ε", "lowest_plasmon_eV": 14.44, "interband_onset_eV": null, "reflectance_percent": {"450 nm": 42, "550 nm": 45, "633 nm": 46, "650 nm": 46}, "permittivity_at_633_nm": {"ε1": 3.8, "ε2": 16}, "dip_in_reflectance": {"wavelength_nm": 440, "reflectance_percent": 42}, "interband_ε2": {"0.5 eV": 26, "0.75 eV": 26, "1 eV": 27, "1.25 eV": 22, "1.5 eV": 20, "2 eV": 15, "3 eV": 15, "5 eV": 9.0}, "colour_CIELAB": {"L*": 73, "a*": -1, "b*": 3, "C*": 3}, "sunlight_absorbed_by_an_opaque_piece_percent": 50, "daylight_through_a_10_nm_film_percent": 30, "width_of_hyperbolic_range_eV": 0.0, "absorption_of_a_small_sphere_in_water_um2_per_um3": {"400 to 700 nm": 14, "700 to 1350 nm": 6.3}, "mean_interband_ε2_from_800_to_2500_nm": 24}, "ground_state": {"method": "r²SCAN", "program": "dft", "energy_above_hull_meV_per_atom": 112, "magnetic_order": "antiferromagnetic"}, "notes_on_the_results": {"notes": ["The mean ε₁ first rises through zero at 0.66 eV, but with an ε₂ of 30 that is too damped to count as a plasmon. The lowest zero that is sharp, or has little loss, is the plasmon at 14.44 eV. By axis, the lowest plasmons are: none under 8 eV (a zero at 0.78 eV is too damped) across c and 6.97 eV (a zero at 0.53 eV is too damped) along c.", "The mean ε₂ of the transitions between bands is already over 1 at 0.3 eV, the lowest energy that is looked at, so no onset is given. A clear window, in which it stays under 1 just above the plasmon, is looked for only where the plasmon lies under 5 eV.", "At 633 nm, depending on the polarisation, it reflects 44% across c and 50% along c, a contrast of 6 points.", "The absorption of a small sphere of it in water has no strong, clear peak between 0.5 and 5 eV, but rises to 53 μm² per μm³ by 5 eV. The sphere's plasmon needs ε₁ near −3.5 and a small ε₂.", "From 5.19 eV to 5.88 eV, ε₁ is negative for one polarisation and positive for another, and that is the widest of several such stretches. But to count as hyperbolic it has to be larger in size than ε₂ in both, and no such range is 0.05 eV wide. Within that stretch it comes nearest at 5.52 eV, where ε is −1.6 + 7.9i across c and 1.1 + 7.6i along c."]}, "run_times": {"this_property": ["r²SCAN single point with independent-particle optics (10 atoms, 810 k-points, 405-point k-mesh for the optics, 140 bands, k·p interpolation between the k-points, spin-polarised): 45 s on 16 vCPUs (Intel Xeon)."]}}